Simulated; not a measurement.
{"title": "On amorphous Al₂O₃ with 7.2 F per nm², one Al atom takes 3 Br in exchange for the surface's halide", "sort": "ligand exchange", "process": "A model of a step in thermal atomic layer etching. Materials and reagents are varied systematically, so this pair needn't be a known or workable etch.", "surface": "amorphous Al₂O₃ with 7.2 F per nm². The reacting atom is one of the top Al atoms, chosen for its bonds to F. It starts with 2 O and 2 F as neighbours, of which 1 F is terminal.", "notation": "Each energy is that of its equation's right side less the left, so it's negative where energy is released. What isn't in square brackets is a gas.", "series": [{"series": "On fluorides and fluorinated surfaces, a metal atom takes 3 Br in exchange for the surface's halide", "what_changes": "the surface", "here": "amorphous Al₂O₃ with 7.2 F per nm²"}, {"series": "On surfaces of Al₂O₃ that end in a halide, a metal atom takes 3 Br in exchange for the surface's halide", "what_changes": "the face or the site", "here": "amorphous Al₂O₃ with 7.2 F per nm²"}, {"series": "On amorphous Al₂O₃ with 7.2 F per nm², one Al atom takes 3 of an anionic ligand in exchange for the surface's halide", "what_changes": "the ligand", "here": "Br"}, {"series": "On amorphous Al₂O₃ with 7.2 F per nm², one Al atom takes one Br after another", "what_changes": "their number", "here": 3}, {"series": "On fluorides and fluorinated surfaces, a metal atom takes as many Br as its valence", "what_changes": "the surface", "here": "amorphous Al₂O₃ with 7.2 F per nm²"}], "method": {"slab": "The slab was cut from a glass that the learned potential PET-MAD-S 1.6 quenched from the melt, and that r²SCAN+rVV10 relaxed to zero stress. Its lower part is held, and carries three split water molecules. That potential placed the water, and annealed the slab, and r²SCAN+rVV10 then chose among several forms. The top's F atoms took the places of the hydroxyls from four split water molecules. A search with that potential then led to a lower form of its top, which DFT confirmed and relaxed. For this record DFT relaxed all but the 52 held atoms of the slab's 103 (Al₃₆H₆O₅₃F₈), in a periodic cell of 10.36 by 10.70 Å at 90° (1.11 nm²) that is 30 Å high.", "dft": "Plane-wave PAW DFT in our DFT code, with a cutoff of 570 eV (around which the plane waves fade out), the Γ point alone, Gaussian smearing of 0.02 eV and a dipole correction. Each gas is one molecule in a box, at the same cutoff. Structures were converged on r²SCAN+rVV10's own forces, to 0.03 eV/Å unless a doubt says otherwise, by our optimiser, in which a learned potential only chooses the next point. Each energy is then a single point with a search for lower electronic states, magnetic ones included. The values in HSE06-D3(BJ), rev-vdW-DF2, RPBE and ωB97M-V are such single points on r²SCAN+rVV10's structures, and not those methods' own minima or saddles. RPBE has no dispersion term, so can put a state that dispersion binds, as it does a large adsorbed molecule, far too high. The values on a finer k-mesh are single points on the same structures.", "search": "Each changed surface was searched with the potential PET-MAD-S 1.6, learned from r²SCAN without spin, with D3(BJ) added, in 432 to 576 relaxations from random starts, short hot dynamics, ligands placed anew and hops of anions. Only forms in which every ligand is whole and bonded to the reacting atom, and no other metal atom has moved by over 1.6 Å, were counted. Those counts include a deeper search, from new starts and with more moves of anions, for the surface with 2 Br on its Al atom and 2 F fewer, the surface with 3 Br on its Al atom and 3 F fewer and the surface without its Al atom and 3 F. More starts were then made from these states' forms and their relatives' (with other ligands, or more or fewer, on this slab or a like one), and most were first relaxed and ranked with a second learned potential. Such a start led DFT to the given form of [the surface with 3 Br on its Al atom and 3 F fewer]. This record's counts and times leave out that ranking, and the starts that weren't kept. Molecules' shapes and spins were searched with the learned potential OrbMol-v2. DFT relaxed the lowest one or few of each, and its own lowest is given. A lower form may exist."}, "known_errors": ["This sort missed our check against the temperatures at which chlorosilanes and TiCl₄ begin to etch fluoride powders, which tests only an order. Over 17 cases, the energy of an atom's whole removal from one flat face in r²SCAN+rVV10 put 28 of 38 like pairs (74%) in the measured order, where the mark was 75% and chance gives 50%. Those cases rest on seven slabs, and no other ligand or sort of surface was tested.", "A search with twice the effort and another seed led DFT to a form of one of the changed surfaces over 0.1 eV lower in 11 of 46 repeated cases (by up to 1.33 eV). Those repeats were made without any deeper search. On halides, slabs with 1.5 to 2.1 times the atoms changed 12 cases' energies by 0.076 eV on average (2.1% of their mean size), and by at most 0.22. VASP, on the same structures and where it found the same total moments, changed 26 cases' energies by 0.035 eV on average (1.3% of their mean size), and by at most 0.18. A finer k-mesh changed 24 cases' energies by 0.007 eV on average (0.2% of their mean size), and by at most 0.08.", "With two or more ligands on the atom, one search alone can miss a far lower form. ", "Molecules and crystals passed our check of the changes between like cases, against measured or tabulated enthalpies, which include the vibrations that these energies lack. r²SCAN+rVV10's mean errors, with their shares of the enthalpies' mean size, were 0.17 eV (5%) for 19 sublimations of halides, 0.10 eV (9%) for 13 gaseous dimers and adducts, 0.31 eV (33%) for 9 gas reactions that each exchange two to four F for Cl (half of it from InF₃ alone) and 0.33 eV (35%) for 4 reactions that form gaseous acetylacetonates. In the first two groups its values mostly lie above the enthalpies. On r²SCAN+rVV10's structures the four shares were 4, 8, 50 and 52% in HSE06-D3(BJ); 11, 10, 39 and 46% in rev-vdW-DF2; 43, 42, 41 and 53% in RPBE; 4, 5, 35 and 24% in ωB97M-V.", "Energies are electronic ones, extrapolated to no smearing, with no zero-point, thermal or entropy terms and no spin–orbit coupling. They hold for this slab and coverage, and the slab's size wasn't varied for this case.", "These are differences between minima. No barrier was calculated, nor any decomposition of the ligands, and each gas is the one written molecule, though some would condense or form larger ones."], "doubts": ["This is one patch of 1.1 nm² of one glass, whose sites differ from each other and from other patches'."], "values": [{"quantity": "energy to take up the last ligand from its acid", "definition": "[the surface with 2 Br on its Al atom and 2 F fewer] + HBr → [the surface with 3 Br on its Al atom and 3 F fewer] + HF", "eV": {"r²SCAN+rVV10": 0.9, "HSE06-D3(BJ)": 0.73, "rev-vdW-DF2": 0.83, "RPBE": 0.92, "ωB97M-V": 0.76, "r²SCAN+rVV10 on a finer k-mesh": 0.89}, "agreement": "The 4 methods with dispersion agree on the sign, and span 0.17 eV, or 19% of r²SCAN+rVV10's value. RPBE, without dispersion, has the same sign as r²SCAN+rVV10."}, {"quantity": "energy for the atom to leave with its ligands", "definition": "[the surface with 3 Br on its Al atom and 3 F fewer] → [the surface without its Al atom and 3 F] + AlBr₃", "eV": {"r²SCAN+rVV10": 2.43, "HSE06-D3(BJ)": 2.61, "rev-vdW-DF2": 2.06, "RPBE": 0.82, "ωB97M-V": 2.49, "r²SCAN+rVV10 on a finer k-mesh": 2.43}, "agreement": "The 4 methods with dispersion agree on the sign, and span 0.55 eV, or 23% of r²SCAN+rVV10's value. RPBE, without dispersion, has the same sign as r²SCAN+rVV10."}, {"quantity": "energy for the atom to leave as its plain halide", "definition": "[the starting surface] → [the surface without its Al atom and 3 F] + AlF₃", "eV": {"r²SCAN+rVV10": 3.32, "HSE06-D3(BJ)": 3.21, "rev-vdW-DF2": 2.76, "RPBE": 1.75, "ωB97M-V": 3.16, "r²SCAN+rVV10 on a finer k-mesh": 3.32}, "agreement": "The 4 methods with dispersion agree on the sign, and span 0.56 eV, or 17% of r²SCAN+rVV10's value. RPBE, without dispersion, has the same sign as r²SCAN+rVV10."}, {"quantity": "energy of the whole removal from this site", "definition": "[the starting surface] + 3 HBr → [the surface without its Al atom and 3 F] + AlBr₃ + 3 HF", "eV": {"r²SCAN+rVV10": 3.99, "HSE06-D3(BJ)": 3.6, "rev-vdW-DF2": 3.49, "RPBE": 2.34, "ωB97M-V": 3.81, "r²SCAN+rVV10 on a finer k-mesh": 3.98}, "agreement": "The 4 methods with dispersion agree on the sign, and span 0.50 eV, or 13% of r²SCAN+rVV10's value. RPBE, without dispersion, has the same sign as r²SCAN+rVV10."}, {"quantity": "dimerisation energy of the product", "definition": "2 AlBr₃ → (AlBr₃)₂", "eV": {"r²SCAN+rVV10": -1.28, "HSE06-D3(BJ)": -1.35, "rev-vdW-DF2": -1.13, "RPBE": -0.78, "ωB97M-V": -1.25, "r²SCAN+rVV10 on a finer k-mesh": -1.28}, "agreement": "The 4 methods with dispersion agree on the sign, and span 0.22 eV, or 17% of r²SCAN+rVV10's value. RPBE, without dispersion, has the same sign as r²SCAN+rVV10."}, {"quantity": "energy to take up the last ligand from another reagent", "definition": "[the surface with 2 Br on its Al atom and 2 F fewer] + SiBr₄ → [the surface with 3 Br on its Al atom and 3 F fewer] + SiFBr₃", "eV": {"r²SCAN+rVV10": 0.35, "HSE06-D3(BJ)": 0.33, "rev-vdW-DF2": 0.35, "RPBE": 0.46, "ωB97M-V": 0.23, "r²SCAN+rVV10 on a finer k-mesh": 0.35}, "agreement": "The 4 methods with dispersion agree on the sign, and span 0.12 eV, or 34% of r²SCAN+rVV10's value. RPBE, without dispersion, has the same sign as r²SCAN+rVV10."}, {"quantity": "energy of the whole removal from this site by that reagent", "definition": "[the starting surface] + 3 SiBr₄ → [the surface without its Al atom and 3 F] + AlBr₃ + 3 SiFBr₃", "eV": {"r²SCAN+rVV10": 2.34, "HSE06-D3(BJ)": 2.39, "rev-vdW-DF2": 2.05, "RPBE": 0.97, "ωB97M-V": 2.21, "r²SCAN+rVV10 on a finer k-mesh": 2.34}, "agreement": "The 4 methods with dispersion agree on the sign, and span 0.34 eV, or 15% of r²SCAN+rVV10's value. RPBE, without dispersion, has the same sign as r²SCAN+rVV10."}], "notes": ["In the search for the surface with 2 Br on its Al atom and 2 F fewer, the learned potential met a form 0.19 eV below its own lowest, in which a ligand was no longer bonded to the reacting atom, and which DFT didn't calculate. That form was passed over, so the state may be metastable.", "In the search for the surface with 3 Br on its Al atom and 3 F fewer, DFT met a form 0.57 eV lower in which a ligand was no longer bonded to the reacting atom. That form was passed over, so the state may be metastable.", "With 3 Br, the Al atom has moved 2.4 Å from its site."], "states": {"about": "All of these are r²SCAN+rVV10's, unless a key names another method. An atom's number is its place in the cell, and a bonded neighbour is any atom within about 1.3 times the sum of the covalent radii. A slab's gap and edges are those of the whole thin slab at its k-points, surface states and underside included, so they aren't the material's own. Where a molecule has no bound empty level, its LUMO is a state of its box. The dipole is the whole cell's, and is positive where its positive end is on top. Numbers differ from state to state. Positions are those of the reacting atom, its ligands and their bonded neighbours, or of the atoms around a vacancy, with the vacuum along +z.", "each": [{"state": "the starting surface", "formula": "Al₃₆H₆O₅₃F₈", "bonded_neighbours_Å": {"Al84": "F101 1.64, F100 1.75, O86 1.78, O87 1.80"}, "bonds_that_tie_it_to_the_surface_Å": {"Al84": [1.75, 1.78, 1.8]}, "bader_charges_e": {"Al84": 2.6}, "gap_eV": {"r²SCAN+rVV10": 4.63, "HSE06-D3(BJ)": 5.66}, "band_edges_from_the_vacuum_eV": {"r²SCAN+rVV10": {"highest_filled": -8.27, "lowest_empty": -3.63}, "HSE06-D3(BJ)": {"highest_filled": -9.13, "lowest_empty": -3.47}}, "dipole_e_Å": -1.2, "positions_Å": "Al84 7.92 0.13 15.73; O86 7.71 1.89 15.75; O87 6.61 -0.63 14.77; F100 9.49 0.29 14.96; F101 8.12 -0.68 17.14"}, {"state": "the surface with 2 Br on its Al atom and 2 F fewer", "formula": "Al₃₆H₆O₅₃Br₂F₆", "other_starts_relaxed_by_dft_lie_higher_by_eV": [0.0, 0.08, 0.17], "bonded_neighbours_Å": {"Al84": "O86 1.79, O87 1.83, Br103 2.24, Br102 2.32"}, "bonds_that_tie_it_to_the_surface_Å": {"Al84": [1.79, 1.83]}, "ligands'_bonds_to_metal_atoms_Å": ["Br: Br102–Al84 2.32", "Br: Br103–Al84 2.24"], "rise_from_its_starting_place_Å": 0.51, "bader_charges_e": {"Al84": 2.49, "Br102": -0.78, "Br103": -0.79, "sum over the ligands": -1.57}, "gap_eV": {"r²SCAN+rVV10": 3.77, "HSE06-D3(BJ)": 4.49}, "dipole_e_Å": -1.4}, {"state": "the surface with 3 Br on its Al atom and 3 F fewer", "formula": "Al₃₆H₆O₅₃Br₃F₅", "other_starts_relaxed_by_dft_lie_higher_by_eV": [0.41, 0.56], "bonded_neighbours_Å": {"Al84": "O87 1.81, Br103 2.25, Br102 2.27, Br101 2.42"}, "bonds_that_tie_it_to_the_surface_Å": {"Al84": [1.81]}, "ligands'_bonds_to_metal_atoms_Å": ["Br: Br101–Al73 2.51, Br101–Al84 2.42", "Br: Br102–Al84 2.27", "Br: Br103–Al84 2.25"], "rise_from_its_starting_place_Å": 0.97, "bader_charges_e": {"Al84": 2.44, "Br101": -0.79, "Br102": -0.78, "Br103": -0.78, "sum over the ligands": -2.35}, "gap_eV": {"r²SCAN+rVV10": 3.78, "HSE06-D3(BJ)": 4.5}, "band_edges_from_the_vacuum_eV": {"r²SCAN+rVV10": {"highest_filled": -7.77, "lowest_empty": -3.99}, "HSE06-D3(BJ)": {"highest_filled": -8.31, "lowest_empty": -3.81}}, "dipole_e_Å": -1.4, "positions_Å": "Al73 2.90 -2.32 14.76; Al84 5.99 -1.01 16.70; O87 6.38 -0.88 14.93; Br101 3.88 -2.15 17.06; Br102 5.63 1.11 17.42; Br103 7.47 -2.19 17.92"}, {"state": "HBr", "formula": "HBr", "bonded_neighbours_Å": {"H1": "Br2 1.42"}, "bader_charges_e": {"H1": 0.13, "Br2": -0.13}}, {"state": "HF", "formula": "HF", "bonded_neighbours_Å": {"H1": "F2 0.92"}, "bader_charges_e": {"H1": 0.72, "F2": -0.72}}, {"state": "the surface without its Al atom and 3 F", "formula": "Al₃₅H₆O₅₃F₅", "other_starts_relaxed_by_dft_lie_higher_by_eV": [0.28, 0.71], "bonded_neighbours_Å": {"O84": "Al82 1.69, Al75 1.70", "Al82": "O74 1.68, O84 1.69, O53 1.78, O85 1.92", "Al72": "O74 1.68, O78 1.76, O70 1.80, O59 1.88", "O85": "Al60 1.76, Al51 1.79, Al82 1.92", "Al63": "O77 1.72, O52 1.79, O66 1.80, O48 1.81", "Al60": "O67 1.76, O85 1.76, O47 1.77, O48 1.79", "Al62": "O80 1.75, O67 1.79, O53 1.79, O69 1.83", "Al51": "O85 1.79, O38 1.80, O64 1.82, O59 1.85"}, "gap_eV": {"r²SCAN+rVV10": 4.07, "HSE06-D3(BJ)": 5.1}, "dipole_e_Å": -1.22, "positions_Å": "Al51 5.98 -0.50 11.75; Al60 8.16 1.92 12.06; Al62 6.11 3.45 13.72; Al63 11.06 1.40 13.57; Al72 7.09 -2.19 13.90; Al82 6.81 0.66 14.44; O84 8.17 1.27 15.23; O85 7.17 0.56 12.56"}, {"state": "AlBr₃", "formula": "AlBr₃", "bonded_neighbours_Å": {"Al1": "Br4 2.22, Br3 2.22, Br2 2.22"}, "bader_charges_e": {"Al1": 2.34, "Br2": -0.78, "Br3": -0.78, "Br4": -0.78}, "homo_lumo_gap_eV": {"r²SCAN+rVV10": 5.58, "HSE06-D3(BJ)": 6.14}, "positions_Å": "Al1 8.40 7.67 7.59; Br2 6.44 6.99 6.78; Br3 9.19 6.76 9.46; Br4 9.55 9.24 6.53"}, {"state": "AlF₃", "formula": "AlF₃", "bonded_neighbours_Å": {"Al1": "F4 1.63, F3 1.63, F2 1.63"}, "bader_charges_e": {"Al1": 2.6, "F4": -0.87}}, {"state": "(AlBr₃)₂", "formula": "Al₂Br₆", "bonded_neighbours_Å": {"Al1": "Br4 2.23, Br3 2.23, Br7 2.43, Br2 2.43", "Al5": "Br6 2.23, Br8 2.23, Br2 2.43, Br7 2.43"}, "bader_charges_e": {"Al1": 2.37, "Al5": 2.37, "Br8": -0.78}}, {"state": "SiBr₄", "formula": "SiBr₄", "bonded_neighbours_Å": {"Si1": "Br4 2.19, Br3 2.19, Br5 2.19, Br2 2.19"}, "bader_charges_e": {"Si1": 2.72, "Br5": -0.68}}, {"state": "SiFBr₃", "formula": "SiBr₃F", "bonded_neighbours_Å": {"Si1": "F2 1.58, Br3 2.18, Br4 2.18, Br5 2.18"}, "bader_charges_e": {"Si1": 2.94, "F2": -0.86, "Br5": -0.69}}]}, "run_times": ["r²SCAN+rVV10 relaxation in our DFT code, with the learned potential PET-MAD choosing the steps, 16 runs (99 to 103 atoms): 34 to 202 s each on 16 vCPUs (AMD EPYC, AMD EPYC 9755, Intel Xeon, Intel Xeon 6975P-C).", "r²SCAN+rVV10 single point in our DFT code, with a search for lower electronic states, 21 runs (99 to 103 atoms): 38 to 261 s each on 16 vCPUs (AMD EPYC, AMD EPYC 9755, Intel Xeon).", "search for low forms with the learned potential PET-MAD and D3(BJ), 10 runs (99 to 103 atoms): 1,298 to 3,803 s each on 16 vCPUs (AMD EPYC, Intel Xeon).", "search for low forms with the learned potential PET-MAD and D3(BJ) (103 atoms): 2,153 s on 32 vCPUs (Intel Xeon).", "rev-vdW-DF2 single point in our DFT code, with a search for lower electronic states, 5 runs (99 to 103 atoms): 43 to 101 s each on 16 vCPUs (AMD EPYC, AMD EPYC 9755, Intel Xeon).", "RPBE single point in our DFT code, with a search for lower electronic states, 5 runs (99 to 103 atoms): 21 to 43 s each on 16 vCPUs (AMD EPYC, AMD EPYC 9755).", "HSE06-D3(BJ) single point in our DFT code, with a search for lower electronic states, 2 runs (99 to 103 atoms): 13 to 14 s each on one H200.", "ωB97M-V single point in our DFT code, with a search for lower electronic states, 2 runs (99 to 103 atoms): 22 to 26 s each on one H200.", "HSE06-D3(BJ) single point in our DFT code, with a search for lower electronic states, 2 runs (99 to 103 atoms): 175 to 328 s each on 16 vCPUs (Intel Xeon).", "ωB97M-V single point in our DFT code, with a search for lower electronic states, 2 runs (99 to 103 atoms): 531 to 778 s each on 16 vCPUs (Intel Xeon).", "HSE06-D3(BJ) single point in our DFT code, with a search for lower electronic states (103 atoms): 13 s on one H100.", "ωB97M-V single point in our DFT code, with a search for lower electronic states (103 atoms): 22 s on one H100.", "search for a molecule's low forms with the learned potential OrbMol-v2, 7 runs (2 to 7 atoms): 9 to 25 s each on 8 vCPUs (AMD EPYC, Intel Xeon).", "r²SCAN+rVV10 relaxation of a molecule in our DFT code, with the learned potential OrbMol-v2 choosing the steps, 7 runs (2 to 8 atoms): 12 to 18 s each on 16 vCPUs (AMD EPYC).", "r²SCAN+rVV10 single point of a molecule in our DFT code, with a search for lower electronic states, 12 runs (2 to 5 atoms): 27 to 76 s each on 8 vCPUs (AMD EPYC, Intel Xeon).", "rev-vdW-DF2 single point of a molecule in our DFT code, with a search for lower electronic states, 6 runs (2 to 5 atoms): 18 to 25 s each on 8 vCPUs (AMD EPYC).", "RPBE single point of a molecule in our DFT code, with a search for lower electronic states, 6 runs (2 to 5 atoms): 9 to 13 s each on 8 vCPUs (AMD EPYC).", "HSE06-D3(BJ) single point of a molecule in our DFT code, with a search for lower electronic states, 3 runs (2 to 4 atoms): 19 to 21 s each on 8 vCPUs (AMD EPYC).", "ωB97M-V single point of a molecule in our DFT code, with a search for lower electronic states, 3 runs (2 to 4 atoms): 59 to 66 s each on 8 vCPUs (AMD EPYC).", "HSE06-D3(BJ) single point of a molecule in our DFT code, with a search for lower electronic states (4 atoms): 9 s on one H100.", "ωB97M-V single point of a molecule in our DFT code, with a search for lower electronic states, 3 runs (4 to 8 atoms): 15 to 20 s each on one H200.", "r²SCAN+rVV10 single point of a molecule in our DFT code, with a search for lower electronic states, 2 runs (8 atoms): 24 to 29 s each on 16 vCPUs (AMD EPYC).", "rev-vdW-DF2 single point of a molecule in our DFT code, with a search for lower electronic states (8 atoms): 16 s on 16 vCPUs (AMD EPYC).", "RPBE single point of a molecule in our DFT code, with a search for lower electronic states (8 atoms): 9 s on 16 vCPUs (AMD EPYC).", "HSE06-D3(BJ) single point of a molecule in our DFT code, with a search for lower electronic states, 3 runs (5 to 8 atoms): 11 to 13 s each on one H200.", "ωB97M-V single point of a molecule in our DFT code, with a search for lower electronic states (5 atoms): 17 s on one H100."]}